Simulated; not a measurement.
{"material": "amorphous La₀.₈Y₀.₂O₁.₀₉N₀.₂₇ on InAs", "family": "amorphous insulators on silicon, germanium and other cubic channels", "design": {"channel": "InAs", "host": "La", "guest": "Y", "share": 0.2, "nitrogen": 0.2}, "what": "one cell of amorphous La₀.₈Y₀.₂O₁.₀₉N₀.₂₇", "formula": "La31Y8N11O42", "method": "Quenched from the melt with the learned potential PET-MAD, which also gave the vibrations, and relaxed with its cell in r²SCAN (our DFT code). The gap with vibrations is from one snapshot, so its difference from the gap at rest is noisy. A gap is at Γ. It passes over one filled level for every 20 anions, and up to as many empty ones that are spread over fewer than ten atoms. The optical permittivity is from r²SCAN in VASP.", "check_against_measurements": {"summary": "This method failed its check, against internal photoemission from one group on 12 channels and photoemission from seven groups on silicon. Between channels, a change in the insulator's conduction edge over the channel's valence edge was 0.68 eV off (root mean square), where 0.5 was allowed and predicting no change gives 0.70. A change of insulator was 0.69 eV off for electrons, against 0.64, and 0.87 for holes, against 0.92. Without silica, both were about twice as far off as predicting no change. Against internal photoemission, the conduction edges of insulators other than silica lay 0.5 eV too low on silicon, on average, and 0.5 eV too high on germanium. Barriers for holes were 0.7 eV too high on average, and Al₂O₃'s and HfO₂'s on silicon 0.9 to 2.3 eV too high. Nine of the alloy channels weren't compared, SiGe among them. The channel's gap, which the barrier for electrons subtracts, is unchecked, as are the density, the permittivity and the bonds.", "properties": {}}, "caveats": ["By our own rule, a cell is partly crystallised if its cations' strongest Bragg peak is over half a perfect crystal's. Glassy ones have 0.15 to 0.4 of it, and some lie between.", "The hybrid's gaps of these glasses can miss those of real films by about 2 eV either way. Silica's is 9.9 eV against a measured 8.9 (Afanas'ev and Stesmans, 2000)."], "quench_ps": 13.8, "partly_crystallised": false, "density_g_cm3": 5.444, "optical_permittivity_zz": 4.475, "gap_ev": {"r2scan": 2.062, "hse06": 2.793, "dielectric_dependent_pbe0": 3.33, "dielectric_dependent_pbe0_with_vibrations": 3.394}, "cations": {"La": {"anions_around": 5.387, "median_bond_angstrom": 2.434}, "Y": {"anions_around": 5.375, "median_bond_angstrom": 2.28}}, "largest_force_left_ev_angstrom": 0.05, "structure_from_learned_potential": {"lattice_angstrom": [[12.115, 0.0, 0.0], [0.0, 12.115, 0.0], [0.0, 0.0, 12.115]], "sites_fractional": [["La", 0.9532, 0.6919, 0.1842], ["La", 0.8692, 0.6575, 0.7051], ["N", 0.3213, 0.9433, 0.538], ["O", 0.7382, 0.0329, 0.2236], ["La", 0.5228, 0.615, 0.715], ["O", 0.3653, 0.5823, 0.8435], ["La", 0.01, 0.5105, 0.942], ["O", 0.6829, 0.9776, 0.5096], ["La", 0.4858, 0.2023, 0.8029], ["Y", 0.8232, 0.3226, 0.4838], ["O", 0.3293, 0.1474, 0.9027], ["N", 0.0864, 0.4642, 0.5817], ["La", 0.6728, 0.0864, 0.0483], ["Y", 0.512, 0.3473, 0.5588], ["O", 0.1026, 0.1338, 0.026], ["N", 0.4892, 0.8088, 0.6838], ["O", 0.8475, 0.8639, 0.7147], ["La", 0.7011, 0.3808, 0.1449], ["O", 0.871, 0.5348, 0.1102], ["N", 0.8348, 0.8035, 0.0696], ["Y", 0.4318, 0.3319, 0.2351], ["N", 0.1987, 0.0776, 0.3632], ["O", 0.2874, 0.9284, 0.1776], ["N", 0.0611, 0.5437, 0.3073], ["N", 0.8214, 0.4631, 0.3596], ["O", 0.1564, 0.2078, 0.5815], ["N", 0.6174, 0.0632, 0.8424], ["O", 0.1114, 0.8734, 0.9458], ["Y", 0.7182, 0.4169, 0.7999], ["O", 0.8494, 0.434, 0.6269], ["La", 0.4416, 0.8014, 0.1888], ["La", 0.0272, 0.1031, 0.4921], ["La", 0.2375, 0.2906, 0.9852], ["La", 0.2275, 0.7133, 0.9435], ["La", 0.3721, 0.581, 0.4456], ["La", 0.4708, 0.5366, 0.9962], ["O", 0.1293, 0.3731, 0.8428], ["N", 0.6563, 0.4552, 0.9777], ["O", 0.5769, 0.2173, 0.1696], ["La", 0.7606, 0.0443, 0.7181], ["O", 0.6063, 0.7148, 0.2299], ["La", 0.5324, 0.88, 0.8717], ["La", 0.9401, 0.2145, 0.9679], ["O", 0.8604, 0.2635, 0.1248], ["O", 0.0988, 0.6337, 0.0643], ["O", 0.6575, 0.2708, 0.4693], ["O", 0.31, 0.4406, 0.3216], ["O", 0.3411, 0.8725, 0.8812], ["O", 0.5439, 0.5482, 0.5144], ["La", 0.2374, 0.5004, 0.7133], ["La", 0.0035, 0.3263, 0.6933], ["O", 0.2887, 0.2014, 0.1631], ["O", 0.3561, 0.4078, 0.0809], ["O", 0.3372, 0.415, 0.5546], ["O", 0.4524, 0.1834, 0.6229], ["O", 0.5021, 0.9693, 0.3193], ["N", 0.5522, 0.3818, 0.7336], ["Y", 0.3598, 0.0742, 0.2638], ["O", 0.7128, 0.5946, 0.7732], ["La", 0.9605, 0.5641, 0.4679], ["O", 0.3746, 0.7626, 0.3704], ["O", 0.3448, 0.6576, 0.0966], ["La", 0.6278, 0.1158, 0.3575], ["La", 0.6748, 0.5904, 0.3677], ["Y", 0.9503, 0.4059, 0.2356], ["O", 0.9011, 0.667, 0.888], ["Y", 0.3157, 0.1286, 0.525], ["O", 0.0258, 0.9036, 0.4608], ["O", 0.0926, 0.371, 0.1076], ["O", 0.891, 0.3634, 0.8563], ["La", 0.8373, 0.8606, 0.4832], ["N", 0.9986, 0.2634, 0.3716], ["La", 0.1014, 0.176, 0.2197], ["O", 0.8853, 0.1758, 0.6105], ["La", 0.3005, 0.8237, 0.6901], ["O", 0.5623, 0.6978, 0.9202], ["O", 0.3147, 0.6516, 0.6125], ["O", 0.5788, 0.9238, 0.0699], ["O", 0.8492, 0.0612, 0.9044], ["La", 0.1745, 0.3633, 0.4478], ["La", 0.2431, 0.0005, 0.9947], ["La", 0.9267, 0.8734, 0.9163], ["La", 0.5039, 0.8774, 0.4974], ["O", 0.8273, 0.7672, 0.3167], ["La", 0.7357, 0.6425, 0.9823], ["O", 0.1207, 0.6193, 0.8174], ["O", 0.561, 0.4604, 0.2511], ["O", 0.4261, 0.2032, 0.3796], ["Y", 0.718, 0.856, 0.1961], ["La", 0.2136, 0.5242, 0.1785], ["O", 0.8012, 0.6827, 0.5276], ["La", 0.2061, 0.8841, 0.389]]}, "structure_after_r2scan": {"lattice_angstrom": [[12.215, 0.374, 0.29], [0.374, 12.137, -0.068], [0.29, -0.068, 12.041]], "sites_fractional": [["La", 0.9549, 0.7107, 0.1879], ["La", 0.8119, 0.6569, 0.7084], ["N", 0.336, 0.9386, 0.5291], ["O", 0.7373, 0.0441, 0.211], ["La", 0.5046, 0.6004, 0.6914], ["O", 0.3603, 0.5878, 0.8326], ["La", 0.0053, 0.5244, 0.9391], ["O", 0.6911, 0.9813, 0.501], ["La", 0.4771, 0.1904, 0.7913], ["Y", 0.8296, 0.3307, 0.4959], ["O", 0.3182, 0.1421, 0.8915], ["N", 0.0839, 0.4635, 0.5858], ["La", 0.66, 0.0811, 0.035], ["Y", 0.5235, 0.3404, 0.5575], ["O", 0.0991, 0.1465, 0.028], ["N", 0.4935, 0.7972, 0.6798], ["O", 0.8333, 0.8643, 0.714], ["La", 0.6851, 0.3778, 0.1694], ["O", 0.8757, 0.551, 0.1215], ["N", 0.8298, 0.8114, 0.0691], ["Y", 0.42, 0.3194, 0.2232], ["N", 0.2151, 0.0738, 0.3608], ["O", 0.2997, 0.9176, 0.1732], ["N", 0.0533, 0.566, 0.3068], ["N", 0.8302, 0.4768, 0.3801], ["O", 0.166, 0.2021, 0.5854], ["N", 0.6078, 0.0521, 0.8388], ["O", 0.1056, 0.8831, 0.9503], ["Y", 0.7146, 0.4139, 0.8152], ["O", 0.8385, 0.4425, 0.6515], ["La", 0.4552, 0.7773, 0.163], ["La", 0.039, 0.1047, 0.4969], ["La", 0.2302, 0.2924, 0.9789], ["La", 0.2272, 0.718, 0.9436], ["La", 0.393, 0.562, 0.4176], ["La", 0.4685, 0.5244, 0.9797], ["O", 0.1324, 0.3902, 0.8384], ["N", 0.6562, 0.4508, 0.9983], ["O", 0.5755, 0.2222, 0.1624], ["La", 0.7622, 0.0492, 0.7221], ["O", 0.6338, 0.702, 0.2084], ["La", 0.5337, 0.8642, 0.8671], ["La", 0.9247, 0.2085, 0.9871], ["O", 0.8649, 0.2852, 0.148], ["O", 0.0949, 0.6372, 0.059], ["O", 0.6738, 0.274, 0.4601], ["O", 0.2947, 0.428, 0.3171], ["O", 0.3443, 0.8718, 0.879], ["O", 0.5559, 0.5424, 0.5088], ["La", 0.2292, 0.516, 0.704], ["La", 0.0035, 0.3303, 0.7031], ["O", 0.2993, 0.1863, 0.1508], ["O", 0.3538, 0.4003, 0.068], ["O", 0.3502, 0.417, 0.5515], ["O", 0.4645, 0.1774, 0.6061], ["O", 0.5264, 0.9572, 0.3135], ["N", 0.5618, 0.3632, 0.7369], ["Y", 0.3803, 0.0579, 0.247], ["O", 0.6661, 0.5928, 0.7961], ["La", 0.969, 0.5766, 0.4762], ["O", 0.3982, 0.7488, 0.3586], ["O", 0.3364, 0.6464, 0.0955], ["La", 0.631, 0.1169, 0.3589], ["La", 0.6924, 0.6088, 0.3762], ["Y", 0.9494, 0.4221, 0.2381], ["O", 0.8779, 0.6594, 0.8814], ["Y", 0.3262, 0.122, 0.5142], ["O", 0.0361, 0.9082, 0.4516], ["O", 0.1005, 0.375, 0.121], ["O", 0.8918, 0.3549, 0.8702], ["La", 0.8458, 0.8695, 0.4883], ["N", 0.0087, 0.2678, 0.3838], ["La", 0.1134, 0.1837, 0.2256], ["O", 0.8925, 0.1843, 0.6172], ["La", 0.3066, 0.8256, 0.684], ["O", 0.54, 0.7067, 0.9847], ["O", 0.3173, 0.6555, 0.595], ["O", 0.5651, 0.932, 0.0719], ["O", 0.8411, 0.0586, 0.9046], ["La", 0.1816, 0.3558, 0.4559], ["La", 0.2406, 0.0016, 0.9948], ["La", 0.9247, 0.8606, 0.9101], ["La", 0.5142, 0.8632, 0.4858], ["O", 0.8181, 0.7862, 0.3215], ["La", 0.7247, 0.6427, 0.0186], ["O", 0.1192, 0.6386, 0.8193], ["O", 0.5283, 0.4533, 0.272], ["O", 0.4299, 0.1902, 0.3656], ["Y", 0.7078, 0.8699, 0.2029], ["La", 0.209, 0.5263, 0.1773], ["O", 0.7909, 0.6912, 0.5231], ["La", 0.224, 0.8802, 0.3795]]}, "run_times": ["r²SCAN and HSE06 on the channel's crystal in our DFT code (8 atoms): 52 s on 16 vCPUs (AMD EPYC).", "melt, quench and vibrations of the glass with PET-MAD, 6 runs (92 atoms): 670 to 2,050 s each on 4 vCPUs (AMD EPYC, Intel Xeon).", "r²SCAN relaxation of the glass in our DFT code, 6 runs (92 atoms): 387 to 1,083 s each on 16 vCPUs (AMD EPYC, Intel Xeon).", "levels of the glass in our DFT code, once with HSE06 and twice with dielectric-dependent PBE0, 6 runs (92 atoms): 293 to 588 s each on 16 vCPUs (AMD EPYC, Intel Xeon).", "melt and quench of the insulator on the channel with PET-MAD, 10 runs (241 atoms): 546 to 1,557 s each on 16 vCPUs (AMD EPYC, Intel Xeon).", "r²SCAN relaxation of the stack in our DFT code, 10 runs (241 atoms): 562 to 1,606 s each on 16 vCPUs (AMD EPYC, Intel Xeon)."]}